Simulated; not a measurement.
{"formula": "ZrPd15In4", "space_group": "P4/mmm", "property": "orbital make-up of the electronic states", "method": {"name": "r²SCAN, with Löwdin's projections of the states", "program": "our DFT code", "known_error": "In our tests on 61 crystals, our DFT code and VASP agreed within 0.05 eV on a centre and 1 point on a share nine times in ten, but another choice of orbitals often changes a share by 10 to 60% of itself, and typically moves a centre by 0.1 eV, or by 0.3 for an early metal's d and 0.7 for a metal's p."}, "notes": ["Our DFT code projects the states on free atoms' orbitals, made orthogonal by Löwdin's method, and our own script averages over energy, so counts and shares are approximate.", "A shell's centre is the mean energy of the middle 80% of its filled states, over all its element's atoms, and its marks are the means around their 10% and 90% points. Its count includes its share of the bonds, so a formally empty shell has one too.", "Energies are from the Fermi level, and states are counted down to −12 eV, or −17 for Zr 4d, In 5s and In 5p. A shell may have gaps between its marks, so its centre is a mean and needn't be a level. Weight in a distant band can pull a mark far out, and the centre too.", "Densities of states are of both spins, and are converged to about 5%, except beside narrow peaks and in dips. Those at the Fermi level are averaged over about 0.1 eV, so beside a steep edge they take in its tail.", "The rest of the states lies in shells that aren't named, such as most elements' outer s, or in no orbital, as between the atoms. Most metals' empty p shells aren't projected on, so their neighbours' counts and shares take in part of that weight.", "These states are calculated without spin–orbit coupling, which would split In 5p."], "structure": {"cell": {"a": 3.997, "c": 20.023}, "sites": [["Zr", "1a", 0, 0, 0], ["Pd", "1c", 0.5, 0.5, 0], ["Pd", "2e", 0, 0.5, 0.5], ["Pd", "2h", 0.5, 0.5, 0.1984], ["Pd", "2h", 0.5, 0.5, 0.4], ["Pd", "4i", 0, 0.5, 0.0984], ["Pd", "4i", 0, 0.5, 0.2998], ["In", "2g", 0, 0, 0.2015], ["In", "2g", 0, 0, 0.4]], "relaxed_in": "r²SCAN", "starting_structure": "a calculated one from the Alexandria database"}, "values": {"filled_shells": {"Zr 4d": {"electrons_per_atom": 2.8, "centre_eV": -2.99, "lower_mark_eV": -4.9, "upper_mark_eV": -0.6}, "Pd 4d": {"electrons_per_atom": 9.3, "centre_eV": -2.56, "lower_mark_eV": -4.4, "upper_mark_eV": -0.8}, "In 5s": {"electrons_per_atom": 1.1, "centre_eV": -5.83, "lower_mark_eV": -7.7, "upper_mark_eV": -0.6}, "In 5p": {"electrons_per_atom": 1.9, "centre_eV": -3.61, "lower_mark_eV": -5.6, "upper_mark_eV": -1.1}}, "states_at_the_fermi_level_per_eV_per_atom": 0.59, "mean_states_per_eV_per_atom_in_ranges_from_the_fermi_level": {"−1.5 to 0 eV": 1.26, "−0.3 to 0 eV": 0.9, "0 to 0.3 eV": 0.36, "0 to 1.5 eV": 0.23}, "shares_at_the_fermi_level_percent": {"Pd 4d": 73, "In 5s": 5, "In 5p": 5, "Zr 4d": 3, "the rest": 13}, "states_at_the_fermi_level_per_eV_per_atom_of_its_element": {"Zr 4d": 0.36, "Pd 4d": 0.57, "In 5s": 0.16, "In 5p": 0.15}}, "ground_state": {"method": "r²SCAN", "program": "our DFT code", "energy_above_hull_meV_per_atom": 19, "magnetic_order": "none"}, "notes_on_the_results": {"notes": ["Within 1.5 eV of the Fermi level the density of states, per eV and atom and averaged over about 0.1 eV, is highest (2.44) at the lower end of that range. Within 1.5 eV of the Fermi level it is lowest (0.13) at +0.95 eV."]}, "run_times": {"this_property": ["Our DFT code, r²SCAN single point with density of states (20 atoms, 243 k-points, 1,156-point k-mesh for the density of states): 1.7 min on 16 vCPUs (Intel Xeon)."]}}